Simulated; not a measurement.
{"formula": "YPt", "space_group": "Pnma", "property": "relaxed structure and ground state", "method": {"name": "LDA", "program": "dft", "in_general": "The crystal is relaxed with density functional theory in a plane-wave PAW code, using LDA, the local density approximation, with spin. DFT starts from a learned potential's guess (PET-MAD or PET-OMat) where that lies near the starting structure, and from the starting structure too where the guess goes far. A few collinear magnetic orders are tried wherever a moment survives, and the relaxation keeps the starting symmetry unless such an order lowers it. All this is at 0 K, for perfectly ordered crystals, without zero-point energy, spin–orbit coupling, a Hubbard U or long-range dispersion forces.", "caveats": ["Its PAW files were made for PBE, and in tests two programs' LDA formation energies typically differed by 0.01 eV per atom, and by 0.02 in oxides."]}, "values": {"volume_Å3_per_atom": 20.85, "density_g_per_cm3": 11.31, "formation_energy_eV_per_atom": -1.265, "band_gap_eV": 0.0, "magnetic_order": "none"}, "structure": {"cell": {"a": 6.88, "b": 4.443, "c": 5.455}, "sites": [["Y", "4c", 0.1822, 0.25, 0.1406], ["Pt", "4c", 0.0426, 0.25, 0.6535]], "relaxed_in": "LDA", "starting_structure": "a calculated one from the Materials Project", "before_relaxation": {"space_group": "Pnma", "cell": {"a": 7.046, "b": 4.514, "c": 5.552}, "sites": [["Y", "4c", 0.182, 0.25, 0.1396], ["Pt", "4c", 0.0428, 0.25, 0.6529]]}}, "notes_on_the_results": {"notes": ["Relaxed YPt: space group Pnma, 8 atoms in the primitive cell, 20.85 Å³ per atom, 11.31 g/cm³", "Neighbours: Y has 7 Pt at 2.83 to 2.96 Å and 8 Y (6 at 3.64 and 2 at 3.68 Å). Pt has 7 Y at 2.83 to 2.96 Å and 2 Pt at 2.84 Å.", "Formation energy: −1.265 eV per atom, from hcp Y (space group P6_3/mmc) and fcc Pt (space group Fm-3m).", "Magnetism: no moments. No lower state came from starting with parallel or opposed spins.", "Band gap (LDA): none, so it is a metal. The density of states at the Fermi level, averaged over about 0.1 eV, is 0.55 per eV per atom."]}, "run_times": {"this_calculation": ["LDA single point, 10 runs (8 atoms): from 5 s (72 k-points, spin-polarised) to 11 s (200 k-points, spin-polarised, light settings) on 4 vCPUs (AMD EPYC), summing to 75 s.", "LDA single point, 2 runs (16 atoms, 96 k-points, spin-polarised, light settings): 9 to 10 s each on 16 vCPUs (Intel Xeon).", "LDA relaxation (8 atoms, 240 k-points, 6 steps): 11 s on 4 vCPUs (AMD EPYC).", "LDA single point with band energies (8 atoms, 240 k-points, bands at 246 k-points): 12 s on 4 vCPUs (AMD EPYC).", "Together these used 12 vCPU-minutes."]}}